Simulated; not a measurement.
{"formula": "Ti3CuO", "space_group": "Cmcm", "property": "surface energy and work function", "of": {"face": "(1 3 0)", "termination": "Cu, with 3 Ti at 0.27 Å beneath it as cut"}, "method": {"name": "r²SCAN on a slab", "program": "dft", "known_error": "In our r²SCAN tests, work functions were 0.2 eV too low on average and up to 0.7 (37 faces of 16 crystals), and five elements' mean surface energies within 21% of measurement; compounds' are untested."}, "notes": ["The surface stress is rough: in our test on one face of a metal, it went from 0.8 to 1.9 N/m with the mesh and the thickness.", "The cut breaks 31.8 Ti–Ti (2.80 to 3.07 Å), 14.1 Ti–Cu (2.57 to 3.12 Å), 7.1 Ti–O (2.08 Å) and 3.5 Cu–Cu (3.07 Å) bonds per nm², for the two new faces together.", "The slab is bare and stoichiometric. A learned potential (PET-OMat) chose its cut and starting positions, from which r²SCAN relaxed it. A reconstruction may have been missed, and no other thickness was tried.", "The remaining notes are on the crystal's structure and ground state.", "r²SCAN binds monovalent Cu in oxides too weakly against divalent Cu and the metal, by about 0.1 eV for each Cu atom in our test against measurement. So it makes Cu₂O unstable against CuO and Cu, though the real one is stable."], "structure": {"cell": {"a": 3.067, "b": 10.353, "c": 8.171}, "sites": [["Ti", "4c", 0, 0.0478, 0.25], ["Ti", "8f", 0, 0.3702, 0.0493], ["Cu", "4c", 0, 0.7468, 0.25], ["O", "4a", 0, 0, 0]], "relaxed_in": "r²SCAN", "starting_structure": "a calculated one, made by putting other elements into a structure from the Materials Project or the Crystallography Open Database and relaxing it with the learned potential PET-OMat", "slab": {"atoms": 50, "thickness_A": 11.5, "surface_cell": {"a": 6.93, "b": 8.17, "gamma": 90.0}}}, "values": {"surface_energy_J_per_m2": 1.86, "work_function_eV": 3.83, "tensile_surface_stress_averaged_over_directions_N_per_m": 2.1, "outer_atoms_move_out_from_slab_middle_A": {"Cu": -0.16}}, "ground_state": {"method": "r²SCAN", "program": "dft", "energy_above_hull_meV_per_atom": 27, "magnetic_order": "none"}, "run_times": {"this_property": ["The learned potential PET-OMat, first guess at the structure, which DFT may not use (10 atoms): 13 s on 4 vCPUs (Intel Xeon).", "The learned potential PET-OMat, screening and relaxations of candidate slabs, 3 runs (at most 112 atoms): from 41 s (1 face) to 4.4 min (14 faces) on 16 vCPUs (AMD EPYC), summing to 6.6 min.", "r²SCAN relaxation in a fixed cell, 3 runs (cell with vacuum): from 58 s (30 atoms, 60 k-points, 5 steps) to 74 s (50 atoms, 30 k-points, 6 steps) on 16 vCPUs, summing to 3.4 min.", "r²SCAN relaxation in a fixed cell (20 atoms, 84 k-points, cell with vacuum, 5 steps): 5 s on one H100 GPU.", "r²SCAN single point, 4 runs: from 93 s (10 atoms, 1,584 k-points) to 8.8 min (20 atoms, 198 k-points, cell with vacuum) on 4 vCPUs (Intel Xeon), summing to 15 min.", "r²SCAN single point, 4 runs: from 29 s (10 atoms, 1,638 k-points) to 94 s (60 atoms, 63 k-points, cell with vacuum) on 16 vCPUs (AMD EPYC), summing to 3.4 min.", "Together these used 4.6 vCPU-hours and 5 s of an H100.", "These runs were for 4 cuts of its faces together."]}}